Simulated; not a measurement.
{"formula": "MnPSe3", "space_group": "R-3", "property": "relaxed structure and ground state", "method": {"name": "LAK", "program": "VASP 6.6.1", "in_general": "The crystal is relaxed with density functional theory in VASP, a plane-wave PAW code, using LAK, a meta-GGA functional, with spin. DFT starts from a learned potential's guess (PET-MAD or PET-OMat) where that lies near the starting structure, and from the starting structure too where the guess goes far. A few collinear magnetic orders are tried wherever a moment survives, and the relaxation keeps the starting symmetry unless such an order lowers it. All this is at 0 K, for perfectly ordered crystals, without zero-point energy, spin–orbit coupling, a Hubbard U or long-range dispersion forces. VASP gives the energies, forces and stresses, and our own optimiser moves the atoms and the cell, with the stress corrected for the finite cutoff."}, "values": {"volume_Å3_per_atom": 25.36, "density_g_per_cm3": 4.23, "formation_energy_eV_per_atom": -0.507, "band_gap_eV": 2.03, "least_direct_gap_eV": 2.05, "magnetic_order": "antiferromagnetic", "net_spin_moment_μB_per_formula_unit": 0.0, "largest_atomic_spin_moment_μB": 4.47}, "structure": {"cell": {"a": 6.49, "c": 20.852}, "sites": [["Mn", "6c", 0, 0, 0.1674], ["P", "6c", 0, 0, 0.4465], ["Se", "18f", 0.0051, 0.3409, 0.2488]], "relaxed_in": "LAK", "starting_structure": "a calculated one from the Materials Project", "before_relaxation": {"space_group": "R-3", "cell": {"a": 6.4, "c": 20.716}, "sites": [["Mn", "6c", 0, 0, 0.1676], ["P", "6c", 0, 0, 0.4464], ["Se", "18f", 0.0017, 0.3378, 0.2488]]}}, "notes_on_the_results": {"notes": ["Relaxed MnPSe₃: space group R-3, 10 atoms in the primitive cell, 25.36 Å³ per atom, 4.23 g/cm³", "Neighbours: Mn has 6 Se (3 at 2.77 and 3 at 2.78 Å) [MnSe₆ octahedron, angles 85 to 95°]. P has 3 Se at 2.20 Å and 1 P at 2.23 Å. Se has 1 P at 2.20 Å and 2 Mn at 2.77 and 2.78 Å. The shortest Mn–Mn distance is 3.75 Å.", "The strongest bonds, judged by their lengths, form layers, and the shortest contact between those is Se–Se at 4.13 Å.", "Formation energy: −0.507 eV per atom, from antiferromagnetic δ-Mn (space group Im-3m, not its usual form), black P (space group Cmce; measured enthalpies usually start from red P or else from white P, which lies higher) and trigonal Se (space group P3_121).", "Magnetism: antiferromagnetic, with no net moment. Spins are opposed in all of the Mn–Mn pairs at 3.75 Å. The spins form alternating (101) layers, 1.8 to 3.6 Å apart. The moments within atomic spheres, whose radii are about 0.4 of each atom's shortest bond and so grow with it, are Mn ±4.47 μB.", "This is the lowest state found from eight collinear starts. On the structure relaxed from parallel spins, rougher runs with fewer k-points give the states these energies in meV per Mn, by the share of Mn–Mn pairs that are opposed: this order (all at 3.75 Å and all at 7.00 Å), −28; all at 3.75 Å and none at 7.00 Å, −28; 1/3 at 3.75 Å and all at 7.00 Å, −20; 1/3 at 3.75 Å and none at 7.00 Å, −20; parallel, 0. With each relaxed and with the full k-points, this state lies 28 meV per Mn below parallel spins. The list leaves out further states, from −11.8 up.", "Band gap (LAK): 2.03 eV, indirect, from a point near k = (0.35, −0.18, 0.35) to a point near k = (0.34, 0.33, 0.4). The least direct gap is 2.05 eV, at a point near k = (0.34, 0.33, 0.4). Here k is in the reciprocal axes of the conventional cell."]}, "run_times": {"this_calculation": ["VASP, LAK single point, 6 runs (spin-polarised, light settings): from 2.5 min (10 atoms, 25 k-points) to 7.4 min (20 atoms, 16 k-points) on 4 vCPUs (AMD EPYC), summing to 27 min.", "VASP, LAK single point, 4 runs (20 atoms, 16 k-points, spin-polarised, light settings): 5.7 to 8.0 min each on 16 vCPUs (AMD EPYC), summing to 26 min.", "The learned potential PET-OMat, finite-difference Hessian to precondition DFT's relaxation, 3 runs (10 atoms): 8 to 9 s each on 4 vCPUs (AMD EPYC), summing to 26 s.", "VASP, LAK relaxation, 3 runs (10 atoms, spin-polarised): from 9.3 min (98 k-points, 3 steps) to 40 min (98 k-points, 5 steps) on 16 vCPUs (AMD EPYC), summing to 63 min.", "VASP, LAK single point with band energies (10 atoms, 98 k-points, bands at 156 k-points, spin-polarised): 16 min on 16 vCPUs (AMD EPYC).", "Together these used 30 vCPU-hours."]}}